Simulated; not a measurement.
{"formula": "Rb2LiVF6", "space_group": "Fm-3m", "property": "refractive index and optical absorption", "method": {"name": "r²SCAN+U by independent particles, moved to HSE06's gap, without excitons, local fields, phonons or spin–orbit coupling", "program": "dft", "known_error": "We have no test on magnets, and in our tests on 54 other crystals with direct gaps over 1.2 eV, it missed the refractive index measured below the gap by 3% on average."}, "notes": ["In a magnet one shift for all transitions is crude, and those within an ion's own shell, which colour many such crystals, are missing. Its magnetic order, with its orbitals, has less symmetry than the given structure, and so adds to any difference between polarisations. Domains, or warmth, would average that part out.", "The onsets share the error of HSE06's gap. In our tests on 44 magnetic insulators of 3d metals, HSE06 missed the measured gap, mostly an edge of absorption, by 0.7 eV on average, and was usually too wide.", "The remaining notes are on the crystal's structure and ground state.", "In our tests on five chlorides and bromides, the gap in r²SCAN with a U was up to 1.5 eV too narrow. We have tested no fluoride, whose gap may be several eV too narrow.", "r²SCAN+U can choose the wrong magnetic order, or give one to a crystal that really has none."], "caution": "The crystal's structure or ground state is in some doubt; see the notes after the results.", "values": {"refractive_index_at_long_wavelengths": 1.5, "electronic_permittivity": 2.26, "refractive_index_at_589_nm": 1.51, "abbe_number": 81, "onset_of_direct_absorption_at_1_per_μm_eV": 3.73, "onset_above_band_gap_eV": 0.14, "onset_of_direct_absorption_at_10_per_μm_eV": 7.37, "direct_absorption_at_589_nm_per_μm": 0, "efficiency_of_an_ideal_solar_cell_0.5_μm_thick_by_direct_absorption_percent": 0.3}, "structure": {"cell": {"a": 8.202}, "sites": [["Rb", "8c", 0.25, 0.25, 0.25], ["Li", "4a", 0, 0, 0], ["V", "4b", 0.5, 0.5, 0.5], ["F", "24e", 0.2612, 0, 0]], "relaxed_in": "r²SCAN+U (U = 1 eV on V)", "starting_structure": "a calculated one from the Materials Project"}, "ground_state": {"method": "r²SCAN+U", "program": "dft", "energy_above_hull_meV_per_atom": 0, "magnetic_order": "ferromagnetic", "kind_of_order_is_decided_in_this_method": false}, "notes_on_the_results": {"notes": ["Every transition is moved up by 1.83 eV, which makes the least direct gap 3.68 eV, as in HSE06. The band gap in HSE06 is 3.58 eV, and without phonons nothing is absorbed between the two.", "The transition across r²SCAN+U's least direct gap, at X, is forbidden or nearly so: its Kane energy 2|p|²/m is under 0.01 eV. No transition at that point up to 3.0 eV higher has a mean Kane energy of 1 eV.", "The polarisations' onsets lie close together: their spread, from where one reaches 1 per μm to where all do, is 0.02 eV.", "Up to 11 eV, the mean ε₂, smoothed by 0.1 eV, has peaks of 0.74 at 7.6 eV, 0.63 at 8.8 eV, 1.6 at 10.0 eV and 2.5 at 10.6 eV.", "The remaining notes are on the crystal's structure and ground state.", "The magnetic order is undecided, since the lowest states are too close to rank with confidence.", "The gap depends on the order: in r²SCAN+U and on the same k-points, another state, with opposed spins and no net moment, has a gap that is 0.08 eV wider."]}, "run_times": {"this_property": ["HSE06 single point (10 atoms, 4×4×4 k-mesh, spin-polarised): 22 s on 16 vCPUs (Intel Xeon).", "r²SCAN+U single point with independent-particle optics (10 atoms, 400 k-points, 75 bands, k·p interpolation between the k-points, spin-polarised): 59 s on 4 vCPUs (Intel Xeon).", "r²SCAN+U single point with independent-particle optics (10 atoms, 400 k-points, 1 k-point for the optics, 20 empty bands, spin-polarised): 67 s on 4 vCPUs (Intel Xeon).", "Together these used 14 vCPU-minutes."]}}